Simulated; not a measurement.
{"formula": "Sr2AlGeP", "space_group": "P2_1/m", "property": "point defect", "of": {"defect": "P vacancy"}, "method": {"name": "DD-RSH-CAM supercell at one k-point, with the atoms held where r²SCAN+rVV10 left them after a search in PBEsol, and corrected for its size", "program": "VASP 6.6.1, with our DFT code for the band gap and the permittivities, and pydefect 0.10.1 for the correction", "known_error": "Seven anion vacancies' levels were 0.2 eV from measured ones on average."}, "notes": ["Charges from +3 to +1 were calculated, in a supercell of 50 atoms whose images lie 10.9 Å apart. There, at one mean-value k-point, away from Γ, VASP relaxed five defect structures with PBEsol, and then, with r²SCAN+rVV10, the best at each charge that the defect held. A relaxation stops, often at its first step in the second functional, once it is predicted to gain under 4 meV more in the first or 8 meV in the second, and that gain is counted. One that runs out of steps may have up to 50 meV left. The size correction (after Kumagai and Oba) uses a static permittivity of 17 to 22 by axis.", "A shallow level's depth isn't the hybrid's own, since the model takes its mass and permittivity from the study in r²SCAN."], "caution": "Some of these results are doubtful; see the notes after them.", "structure": {"cell": {"a": 7.521, "b": 4.246, "c": 9.296, "beta": 107.16}, "sites": [["Sr", "2e", 0.176, 0.25, 0.4004], ["Sr", "2e", 0.2295, 0.25, 0.9625], ["Al", "2e", 0.5078, 0.25, 0.7311], ["Ge", "2e", 0.6812, 0.25, 0.3031], ["P", "2e", 0.8235, 0.25, 0.8238]], "relaxed_in": "r²SCAN+rVV10", "starting_structure": "a calculated one from the Alexandria database"}, "values": {"host_band_gap_eV": 0.67, "stable_charges": [1, 0], "further_charges_may_be_stable": true, "transition_levels": [{"charges": "+1/0", "above_valence_band_eV": 0.65, "below_conduction_band_eV": 0.02, "kind": "shallow donor"}]}, "ground_state": {"method": "r²SCAN+rVV10", "program": "our DFT code", "energy_above_hull_meV_per_atom": 47, "magnetic_order": "none"}, "notes_on_the_results": {"notes": ["VASP then ran DD-RSH-CAM on two of the defect's structures and on the perfect cell, with the atoms held. Those are the states that were stable in r²SCAN or might become so, and the hybrid hasn't tested any other charge. The valence-band top is the perfect cell's highest level, moved by r²SCAN's step from its k-point to the true top, and the gap of 0.7 eV is DD-RSH-CAM's by our DFT code. DD-RSH-CAM's share of exact exchange falls from 100% at short range to 8% at long range, which is the inverse of the crystal's electronic permittivity, and is half way between at 0.4 Å.", "As the Fermi level rises through the gap, the defect's charge goes from +1 to 0. (+1/0) is shallow: no supercell had that charge, and a hydrogen-like model with a calculated band mass of 0.44 free-electron masses binds it by roughly 0.016 eV. No negative state was found to be stable in the gap.", "Counting from the valence-band top, the study from r²SCAN+rVV10's energies, in HSE06's gap of 0.7 eV, has (+1/0) shallow, about 0.016 eV from the conduction-band bottom by a hydrogen-like model.", "At a charge of +1, its nearest Al (at first 2.27 Å away) moves about 0.25 Å inwards.", "No run was made at a charge of 0, so a deeper state there isn't ruled out. No run was made at a negative charge, since the search stops where PBEsol shows no level of the defect's own for more electrons, so such a state isn't ruled out.", "The remaining notes are on the crystal's structure and ground state.", "In r²SCAN+rVV10, a gap as narrow as this crystal's is often half the real one, or less."]}, "run_times": {"this_property": ["Our DFT code, r²SCAN DFPT permittivity and Born charges with their ground state (10 atoms, 84 k-points, 360-point k-mesh for the density and further k-points of its own for the field's response): 1.8 min on 16 vCPUs (AMD EPYC).", "Our DFT code, RPA@r²SCAN dielectric matrix at one q-point with its ground state (10 atoms, 2 k-points, 1,183 empty bands, 150 eV screening cutoff): 32 s on 16 vCPUs (Intel Xeon).", "Our DFT code, DD-RSH-CAM single point (10 atoms, 48 k-points): 79 s on 16 vCPUs (Intel Xeon).", "Our DFT code, DD-RSH-CAM's screened stand-in single point with band energies (10 atoms, 48 k-points, bands at 4 k-points): 5.2 min on 16 vCPUs (Intel Xeon).", "Our DFT code, r²SCAN single point, 2 runs (10 atoms): 9 s (36 k-points) and 24 s (144 k-points) on 4 vCPUs (AMD EPYC).", "Our DFT code, r²SCAN single point with band energies (10 atoms, 84 k-points, bands at 142 k-points): 16 s on 16 vCPUs (AMD EPYC).", "Our DFT code, r²SCAN single point with band energies, 3 runs (10 atoms, 84 k-points): from 18 s to 19 s (both of those: bands at 30 k-points) on 4 vCPUs (AMD EPYC), summing to 55 s.", "Our DFT code, HSE06 single point with band energies (10 atoms, 48 k-points, bands at 4 k-points): 1.9 min on 16 vCPUs (Intel Xeon).", "Our DFT code, r²SCAN single point with band energies (10 atoms, 72 k-points, bands at 4 k-points): 12 s on 4 vCPUs (Intel Xeon).", "Our DFT code, r²SCAN DFPT Γ-point phonons, permittivity and Born charges with their ground state (10 atoms, 84 k-points, 360-point k-mesh for the density and further k-points of its own for the field's response): 4.4 min on 16 vCPUs (Intel Xeon).", "pydefect, finite-size charge corrections, 10 runs: 2 to 3 s each on 4 vCPUs, summing to 22 s.", "Its runs, timed or not, include those on the perfect crystal, and the semilocal search for the defect's structures."]}}